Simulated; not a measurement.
{"formula": "ThNI", "space_group": "P4/nmm", "property": "effective masses", "method": {"name": "r²SCAN+rVV10 without spin–orbit coupling or phonons, as the bare bands' conductivity masses, averaged over each edge's carriers at 300 K", "program": "The DFT code and BoltzTraP2 26.3.1", "known_error": "We have no test on the bands of thorium, whose masses depend strongly on the functional."}, "notes": ["A carrier's mass is the harmonic mean over directions.", "The distance to the next band is the least at one k-point, among the states within 0.1 eV of the edge.", "Spin–orbit coupling splits a degenerate valence top, and can make the holes' density-of-states mass lighter.", "In reality an actinide's 5f bands are much changed by spin–orbit coupling and by correlation, which are left out, so the figures for any edge that is made of them are only a rough guide.", "The remaining notes are on the crystal's structure and ground state.", "The gap in r²SCAN+rVV10 is typically 20 to 30% too narrow, by our tests.", "With spin–orbit coupling a gap in r²SCAN+rVV10 is usually too narrow, so it needn't be nearer the real one than the gap without."], "values": {"electron_mass_mₑ": 0.8, "electron_masses_by_direction_mₑ": {"in the ab plane": 0.56, "along c": 6.1}, "electron_density_of_states_mass_mₑ": 1.1, "effective_density_of_conduction_states_at_300_K_per_cm3": 2.7e+19, "conduction_bottom_at": "Γ", "distance_to_the_next_conduction_band_eV": 0.55, "hole_mass_mₑ": 1.2, "hole_masses_by_direction_mₑ": {"in the ab plane": 0.89, "along c": 5.9}, "hole_density_of_states_mass_mₑ": 5.0, "effective_density_of_valence_states_at_300_K_per_cm3": 2.8e+20, "valence_top_at": "Γ", "distance_to_the_next_valence_band_eV": 0.0}, "structure": {"origin_choice": 2, "cell": {"a": 4.108, "c": 9.267}, "sites": [["Th", "2c", 0.25, 0.25, 0.1227], ["N", "2a", 0.75, 0.25, 0], ["I", "2c", 0.25, 0.25, 0.6643]], "relaxed_in": "r²SCAN+rVV10", "starting_structure": "a calculated one from the Materials Project"}, "ground_state": {"method": "r²SCAN+rVV10", "program": "dft", "energy_above_hull_meV_per_atom": 0, "magnetic_order": "none"}, "notes_on_the_results": {"notes": ["Two bands meet at the valence top."]}, "run_times": {"this_property": ["r²SCAN+rVV10 single point with band energies, 2 runs (6 atoms, 64 k-points): 4 s (bands at 42 k-points) and 6 s (bands at 73 k-points) on 4 vCPUs (AMD EPYC).", "r²SCAN+rVV10 single point with band energies, 4 runs (6 atoms, 64 k-points): from 7 s (bands at 255 k-points) to 20 s (bands at 320 k-points) on 16 vCPUs, summing to 43 s.", "BoltzTraP2, band interpolation and Boltzmann transport (6 atoms, 4 bands, 547 irreducible k-points): 17 s on 4 vCPUs (AMD EPYC).", "Together these used 13 vCPU-minutes."]}}